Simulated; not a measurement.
{"formula": "Sr2ZnO3", "space_group": "Immm", "property": "electronic permittivity and Born charges", "method": {"name": "HSE06 perturbation theory, with the ions held, on the structure from r²SCAN", "program": "dft", "known_error": "In our tests of HSE06 on 19 crystals without moments, the electronic permittivity was typically 2% from the measured one, and at worst 35% too low."}, "notes": ["The indices and the reflectance, at normal incidence, hold well below the gap and above the vibrations, and the polarisability is by Clausius and Mossotti's relation. A single permittivity is a mean over directions, and the single index and the reflectance follow from the mean electronic permittivity. The principal indices are listed lowest first, and the birefringence is their spread.", "Tensors have x along a and y in the plane of a and b, and a Born tensor is that of the atom at its site's listed position, with a row for each direction of the field. An element's sites are numbered in the structure's order.", "The remaining notes are on the crystal's structure and ground state.", "The gap of an oxide of Zn, Cd, In or tetravalent Sn in r²SCAN is often half the real one."], "caution": "Some of these results are doubtful; see the notes after them.", "structure": {"cell": {"a": 3.478, "b": 3.977, "c": 12.941}, "sites": [["Sr", "4i", 0, 0, 0.3501], ["Zn", "2a", 0, 0, 0], ["O", "2d", 0.5, 0, 0.5], ["O", "4i", 0, 0, 0.1571]], "relaxed_in": "r²SCAN", "starting_structure": "a calculated one from the Open Quantum Materials Database"}, "values": {"electronic_permittivity": 3.72, "refractive_index": 1.93, "principal_refractive_indices": [1.869, 1.947, 1.969], "birefringence": 0.099, "reflectance_below_the_gap": 0.101, "electronic_polarisability_Å3_per_formula_unit": 10.2, "electronic_permittivity_tensor": [[3.49, 0, 0], [0, 3.79, 0], [0, 0, 3.88]], "born_charges_e": [{"site": "Sr", "mean": 2.41, "tensor": [[2.51, 0, 0], [0, 2.3, 0], [0, 0, 2.42]]}, {"site": "Zn", "mean": 1.95, "tensor": [[0.69, 0, 0], [0, 2.72, 0], [0, 0, 2.44]]}, {"site": "O1", "mean": -2.17, "tensor": [[-1.73, 0, 0], [0, -2.74, 0], [0, 0, -2.05]]}, {"site": "O2", "mean": -2.3, "tensor": [[-1.99, 0, 0], [0, -2.29, 0], [0, 0, -2.62]]}]}, "ground_state": {"method": "r²SCAN", "program": "dft", "energy_above_hull_meV_per_atom": 90, "magnetic_order": "none"}, "notes_on_the_results": {"notes": ["Where the gap without exact exchange is narrow or closed, as it is here, HSE06's electronic permittivity can be far off.", "The structure's stability wasn't tested in HSE06. In r²SCAN a vibration at Γ is imaginary, at 69i cm⁻¹.", "The remaining notes are on the crystal's structure and ground state.", "Another structure of this formula, one built by analogy with a form of Sr₂ZnS₃, in space group Pnma, lies 85 meV per atom below the crystal."]}, "run_times": {"this_property": ["HSE06 single point (6 atoms, 120 k-points): 11 s on 16 vCPUs (Intel Xeon).", "HSE06 DFPT permittivity and Born charges with their ground state (6 atoms, 120 k-points, further k-points of its own for the field's response): 63 s on 16 vCPUs (Intel Xeon).", "Together these used 20 vCPU-minutes."]}}